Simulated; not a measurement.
{"formula": "Co6Al5Si", "space_group": "Cmmm", "property": "surface energy and work function", "of": {"face": "(0 1 0)", "termination": "Co2Al2, with Co2AlSi at 2.00 Å beneath it as cut"}, "method": {"name": "r²SCAN on a slab", "program": "dft", "known_error": "In our r²SCAN tests on four faces of Fe and Ni, work functions were 0.25 to 1.0 eV too low, and Fe's mean surface energy matched measurement; other magnets' are untested."}, "notes": ["Those differ slightly, which adds to the error of any difference between the runs, and can by itself fail a check.", "The slab was started in the crystal's magnetic order, and no other was tried at the face.", "The surface stress is rough: in our test on one face of a metal, it went from 0.8 to 1.9 N/m with the mesh and the thickness.", "The moments are sizes, for each element's outermost atoms, however deep those lie. Each is within a sphere whose radius is about 0.4 of its atom's shortest bond, so a change in that bond at the face changes the value by that alone.", "The cut breaks 35.9 Co–Al (2.44 to 2.49 Å) and 17.9 Al–Al (2.80 to 2.83 Å) bonds per nm², for the two new faces together.", "The slab is bare and stoichiometric. A learned potential (PET-OMat) chose its cut and starting positions, from which r²SCAN relaxed it. A reconstruction may have been missed, and no other thickness was tried.", "The remaining notes are on the crystal's structure and ground state.", "r²SCAN can give a metal moments that are too large, or that the real one lacks, and can choose the wrong order."], "structure": {"cell": {"a": 4.016, "b": 12.056, "c": 5.549}, "sites": [["Co", "4k", 0, 0, 0.2591], ["Co", "8n", 0, 0.3372, 0.2541], ["Al", "2b", 0.5, 0, 0], ["Al", "4i", 0, 0.1672, 0], ["Al", "4j", 0, 0.169, 0.5], ["Si", "2c", 0.5, 0, 0.5]], "relaxed_in": "r²SCAN", "starting_structure": "a calculated one from the Alexandria database", "slab": {"atoms": 24, "thickness_A": 12.1, "surface_cell": {"a": 4.02, "b": 5.55, "gamma": 90.0}}}, "values": {"surface_energy_J_per_m2": 2.19, "work_function_eV": 4.88, "tensile_surface_stress_averaged_over_directions_N_per_m": 2.8, "outer_atoms_move_out_from_slab_middle_A": {"Co": -0.07, "Al": 0.05}, "moment_within_spheres_of_topmost_atoms_μB": {"Co": 0.99}, "their_moment_within_spheres_in_the_crystal_μB": {"Co": 0.68}}, "ground_state": {"method": "r²SCAN", "program": "dft", "energy_above_hull_meV_per_atom": 0, "magnetic_order": "antiferromagnetic"}, "run_times": {"this_property": ["The learned potential PET-OMat, first guess at the structure, which DFT may not use (12 atoms): 8 s on 4 vCPUs (AMD EPYC).", "The learned potential PET-OMat, screening and relaxations of candidate slabs, 4 runs: from 50 s (at most 96 atoms, 1 face) to 1.8 min (at most 96 atoms, 13 faces) on 16 vCPUs, summing to 5.2 min.", "r²SCAN relaxation in a fixed cell (24 atoms, 63 k-points, spin-polarised, cell with vacuum, 5 steps): 2.7 min on 4 vCPUs (Intel Xeon 6975P-C).", "r²SCAN single point (24 atoms, 140 k-points, spin-polarised, cell with vacuum): 3.9 min on 4 vCPUs (AMD EPYC 9R45).", "r²SCAN single point (12 atoms, 1,540 k-points, spin-polarised): 25 min on 4 vCPUs (Intel Xeon Platinum 8488C).", "r²SCAN relaxation in a fixed cell, 4 runs (spin-polarised, cell with vacuum): from 80 s (24 atoms, 81 k-points, 7 steps) to 6.8 min (72 atoms, 25 k-points, 5 steps) on 16 vCPUs (AMD EPYC), summing to 14 min.", "r²SCAN single point, 8 runs (spin-polarised): from 59 s (12 atoms, 2,352 k-points) to 6.6 min (72 atoms, 49 k-points, cell with vacuum) on 16 vCPUs (AMD EPYC), summing to 25 min.", "Together these used 14 vCPU-hours.", "These runs were for 5 cuts of its faces together."]}}